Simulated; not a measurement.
{"material": "amorphous Y₀.₉Hf₀.₁O₁.₁₃N₀.₂₈ on GaN", "family": "amorphous insulators on GaN and silicon carbide", "design": {"channel": "GaN", "host": "Y", "guest": "Hf", "share": 0.1, "nitrogen": 0.2}, "what": "one cell of amorphous Y₀.₉Hf₀.₁O₁.₁₃N₀.₂₈", "formula": "Hf4Y37N11O47", "method": "Quenched from the melt with the learned potential PET-MAD, which also gave the vibrations, and relaxed with its cell in r²SCAN (our DFT code). The gap with vibrations is from one snapshot, so its difference from the gap at rest is noisy. A gap is at Γ. It passes over one filled level for every 20 anions, and up to as many empty ones that are spread over fewer than ten atoms. The optical permittivity is from r²SCAN in VASP.", "check_against_measurements": {"summary": "Barriers for holes were compared with 18 photoemission values from three groups, mostly of simple oxides on GaN. A change of insulator within one group's values was 0.63 eV off, against 1.03 eV for predicting no change, but among the metal oxides alone it was hardly better than predicting no change. Barriers for electrons failed the same check (1.6 eV off, no better than no change), and oxynitrides, the interface's own dipole and the other properties are unchecked.", "properties": {"barrier for holes": {"bar": "missed, with an error in a change of 0.63 eV, where 0.5 was allowed and predicting no change gives 1.03", "least_change_taken_as_resolved": "0.65 eV"}}, "failed": {"barrier for electrons": "an error in a change of 1.63 eV, against a bar of 0.50 and 1.60 for predicting no change"}}, "known_limit": "Against 12 measured cases on GaN and SiC, ten of this method's conduction edges were within about 0.8 eV, as often high as low. MgO's was about 3 eV too low, and that of an oxide of Al and Ti 1.5 eV too high. So a change in the barrier for electrons between insulators was no better than predicting none.", "caveats": ["By our own rule, a cell is partly crystallised if its cations' strongest Bragg peak is over half a perfect crystal's. Glassy ones have 0.15 to 0.4 of it, and some lie between.", "The hybrid's gaps of these glasses can miss those of real films by about 2 eV either way. Silica's is 9.9 eV against a measured 8.9 (Afanas'ev and Stesmans, 2000), and MgO's barriers on GaN are 2.3 eV for holes and 0.1 for electrons, against a measured 1.2 and 2.8 (Supardan and colleagues, 2019)."], "quench_ps": 13.8, "partly_crystallised": false, "density_g_cm3": 5.294, "optical_permittivity_zz": 4.246, "gap_ev": {"r2scan": 2.493, "hse06": 3.274, "dielectric_dependent_pbe0": 3.889, "dielectric_dependent_pbe0_with_vibrations": 3.588}, "cations": {"Hf": {"anions_around": 5.5, "median_bond_angstrom": 2.095}, "Y": {"anions_around": 5.838, "median_bond_angstrom": 2.292}}, "largest_force_left_ev_angstrom": 0.058, "structure_from_learned_potential": {"lattice_angstrom": [[11.592, 0.0, 0.0], [0.0, 11.592, 0.0], [0.0, 0.0, 11.592]], "sites_fractional": [["O", 0.4612, 0.5631, 0.7724], ["Y", 0.1281, 0.0058, 0.7133], ["Y", 0.3466, 0.9709, 0.9392], ["O", 0.6037, 0.2141, 0.6512], ["N", 0.4217, 0.4932, 0.5205], ["Y", 0.8967, 0.3076, 0.0183], ["O", 0.2739, 0.0978, 0.8188], ["Y", 0.5793, 0.6174, 0.6265], ["Y", 0.4017, 0.012, 0.2497], ["O", 0.5323, 0.9866, 0.4166], ["Y", 0.0744, 0.317, 0.601], ["O", 0.94, 0.6674, 0.7087], ["O", 0.9881, 0.9584, 0.0053], ["O", 0.9279, 0.4743, 0.9188], ["N", 0.6878, 0.7481, 0.731], ["Y", 0.4099, 0.6212, 0.381], ["O", 0.2797, 0.9641, 0.3965], ["O", 0.4585, 0.8386, 0.2279], ["Y", 0.8358, 0.8163, 0.6279], ["O", 0.6676, 0.4653, 0.8692], ["O", 0.7239, 0.8764, 0.2284], ["Y", 0.8161, 0.3126, 0.3053], ["O", 0.0986, 0.4947, 0.1898], ["O", 0.1774, 0.742, 0.1679], ["Y", 0.7384, 0.56, 0.2912], ["O", 0.1477, 0.3848, 0.7702], ["O", 0.7623, 0.1622, 0.4164], ["N", 0.9767, 0.9305, 0.2622], ["Y", 0.8926, 0.056, 0.869], ["Y", 0.8683, 0.5583, 0.5489], ["Y", 0.7779, 0.6238, 0.8526], ["Y", 0.3381, 0.6838, 0.8654], ["O", 0.5378, 0.1338, 0.1879], ["O", 0.2715, 0.2954, 0.5778], ["O", 0.2316, 0.6719, 0.414], ["O", 0.1515, 0.3568, 0.4044], ["O", 0.4764, 0.9468, 0.7251], ["Y", 0.6064, 0.8188, 0.3681], ["O", 0.2026, 0.1477, 0.2847], ["O", 0.2199, 0.849, 0.8677], ["O", 0.7814, 0.2183, 0.8943], ["Y", 0.0837, 0.0619, 0.1442], ["Hf", 0.2395, 0.1275, 0.4599], ["O", 0.8882, 0.271, 0.6312], ["Y", 0.9568, 0.5666, 0.0901], ["Y", 0.1761, 0.3213, 0.2174], ["Y", 0.5028, 0.3265, 0.213], ["O", 0.3804, 0.0976, 0.567], ["Y", 0.5702, 0.1597, 0.4718], ["Y", 0.5325, 0.7199, 0.0942], ["O", 0.8217, 0.176, 0.1542], ["Y", 0.736, 0.3249, 0.7313], ["O", 0.4884, 0.7445, 0.5037], ["O", 0.4564, 0.8163, 0.9456], ["Y", 0.1812, 0.2462, 0.8911], ["Y", 0.8044, 0.0333, 0.2822], ["O", 0.217, 0.8696, 0.6117], ["N", 0.9223, 0.9707, 0.7023], ["O", 0.7371, 0.977, 0.9616], ["N", 0.3383, 0.443, 0.2608], ["Y", 0.2598, 0.5783, 0.1245], ["Y", 0.0631, 0.5496, 0.8074], ["O", 0.1651, 0.6156, 0.9611], ["Y", 0.3978, 0.9082, 0.5602], ["N", 0.0916, 0.1168, 0.5474], ["Hf", 0.8803, 0.7921, 0.3537], ["O", 0.3997, 0.3333, 0.8286], ["Y", 0.8271, 0.8401, 0.0683], ["Y", 0.3262, 0.4483, 0.6915], ["Y", 0.8975, 0.0932, 0.5549], ["Hf", 0.3339, 0.3735, 0.4318], ["Y", 0.4473, 0.1452, 0.7435], ["Y", 0.6393, 0.1457, 0.0233], ["N", 0.8928, 0.4656, 0.3857], ["O", 0.5686, 0.6407, 0.2681], ["N", 0.0825, 0.2452, 0.0637], ["Y", 0.1407, 0.704, 0.5866], ["Y", 0.1041, 0.8051, 0.0026], ["O", 0.5502, 0.3229, 0.0329], ["N", 0.7533, 0.6905, 0.4455], ["Y", 0.0724, 0.5335, 0.3784], ["N", 0.01, 0.7294, 0.4433], ["N", 0.4233, 0.5742, 0.0159], ["O", 0.9355, 0.7147, 0.9692], ["O", 0.6896, 0.7318, 0.9894], ["Hf", 0.5053, 0.4471, 0.9182], ["O", 0.2302, 0.6122, 0.726], ["O", 0.0623, 0.5108, 0.5774], ["O", 0.5105, 0.0727, 0.9143], ["O", 0.6463, 0.3815, 0.312], ["Y", 0.151, 0.8332, 0.3301], ["O", 0.4196, 0.2335, 0.3778], ["O", 0.8348, 0.4334, 0.1455], ["Y", 0.6071, 0.8815, 0.8485], ["O", 0.8163, 0.9291, 0.4594], ["O", 0.8651, 0.6851, 0.2075], ["O", 0.2538, 0.9863, 0.1023], ["O", 0.7246, 0.4954, 0.6474], ["O", 0.0454, 0.1542, 0.817]]}, "structure_after_r2scan": {"lattice_angstrom": [[11.419, -0.19, -0.032], [-0.19, 11.672, -0.001], [-0.032, -0.001, 11.557]], "sites_fractional": [["O", 0.4674, 0.5602, 0.7775], ["Y", 0.1282, 0.0067, 0.7042], ["Y", 0.3419, 0.9708, 0.9445], ["O", 0.6018, 0.2181, 0.6578], ["N", 0.43, 0.4885, 0.5238], ["Y", 0.8987, 0.3233, 0.0234], ["O", 0.269, 0.0946, 0.8228], ["Y", 0.5841, 0.6119, 0.6322], ["Y", 0.45, 0.9809, 0.2532], ["O", 0.5476, 0.9848, 0.419], ["Y", 0.0773, 0.3043, 0.6128], ["O", 0.9622, 0.6775, 0.696], ["O", 0.9914, 0.963, 0.9861], ["O", 0.9327, 0.4869, 0.9243], ["N", 0.6921, 0.749, 0.7355], ["Y", 0.4178, 0.618, 0.3785], ["O", 0.3021, 0.9624, 0.3824], ["O", 0.3654, 0.7449, 0.2233], ["Y", 0.8415, 0.8122, 0.6297], ["O", 0.6711, 0.4631, 0.8793], ["O", 0.6167, 0.8886, 0.2131], ["Y", 0.8172, 0.3149, 0.3075], ["O", 0.1034, 0.482, 0.1864], ["O", 0.1143, 0.7161, 0.1652], ["Y", 0.7465, 0.5613, 0.2962], ["O", 0.1499, 0.3936, 0.776], ["O", 0.754, 0.1626, 0.4128], ["N", 0.9126, 0.9452, 0.2292], ["Y", 0.8991, 0.0704, 0.8598], ["Y", 0.8772, 0.551, 0.5544], ["Y", 0.777, 0.6259, 0.865], ["Y", 0.3452, 0.686, 0.8685], ["O", 0.557, 0.128, 0.1994], ["O", 0.2744, 0.2929, 0.5846], ["O", 0.2356, 0.6562, 0.4151], ["O", 0.1533, 0.349, 0.4024], ["O", 0.4787, 0.9487, 0.7327], ["Y", 0.6329, 0.8091, 0.3991], ["O", 0.1822, 0.1406, 0.2815], ["O", 0.2276, 0.846, 0.8604], ["O", 0.788, 0.2277, 0.8943], ["Y", 0.0639, 0.0578, 0.1434], ["Hf", 0.2434, 0.1169, 0.4461], ["O", 0.8834, 0.2666, 0.6215], ["Y", 0.9667, 0.5856, 0.1009], ["Y", 0.1789, 0.3161, 0.2125], ["Y", 0.5038, 0.3233, 0.2178], ["O", 0.3881, 0.096, 0.5654], ["Y", 0.5655, 0.165, 0.4805], ["Y", 0.536, 0.7222, 0.1078], ["O", 0.8061, 0.1895, 0.1535], ["Y", 0.7405, 0.3258, 0.7326], ["O", 0.4943, 0.744, 0.5105], ["O", 0.4571, 0.8241, 0.9629], ["Y", 0.1846, 0.2493, 0.8876], ["Y", 0.7451, 0.0398, 0.2697], ["O", 0.2255, 0.8751, 0.6084], ["N", 0.9189, 0.9772, 0.6951], ["O", 0.7402, 0.9882, 0.9584], ["N", 0.3459, 0.44, 0.2645], ["Y", 0.2677, 0.5877, 0.1335], ["Y", 0.0718, 0.557, 0.8094], ["O", 0.1782, 0.6247, 0.9605], ["Y", 0.4062, 0.9089, 0.5652], ["N", 0.0948, 0.1094, 0.5367], ["Hf", 0.8951, 0.8061, 0.3481], ["O", 0.3922, 0.3317, 0.8342], ["Y", 0.8318, 0.852, 0.0638], ["Y", 0.3265, 0.4515, 0.6938], ["Y", 0.8953, 0.0884, 0.5402], ["Hf", 0.3359, 0.3701, 0.436], ["Y", 0.4428, 0.147, 0.7485], ["Y", 0.6447, 0.1561, 0.0185], ["N", 0.8974, 0.4701, 0.386], ["O", 0.5837, 0.6557, 0.2844], ["N", 0.0791, 0.2377, 0.0558], ["Y", 0.1443, 0.7091, 0.5824], ["Y", 0.1077, 0.8118, 0.9973], ["O", 0.5456, 0.3197, 0.0379], ["N", 0.774, 0.6899, 0.4581], ["Y", 0.0834, 0.5211, 0.3798], ["N", 0.037, 0.7665, 0.4284], ["N", 0.43, 0.572, 0.0199], ["O", 0.9327, 0.7216, 0.9681], ["O", 0.6869, 0.7376, 0.99], ["Hf", 0.5047, 0.4464, 0.9236], ["O", 0.2398, 0.619, 0.7224], ["O", 0.0693, 0.5057, 0.5766], ["O", 0.5039, 0.0804, 0.9213], ["O", 0.6474, 0.3846, 0.3169], ["Y", 0.1935, 0.8113, 0.3081], ["O", 0.4147, 0.2291, 0.3777], ["O", 0.8376, 0.445, 0.1517], ["Y", 0.6105, 0.8813, 0.8548], ["O", 0.8006, 0.9247, 0.4496], ["O", 0.8507, 0.7004, 0.207], ["O", 0.2254, 0.9517, 0.102], ["O", 0.7313, 0.4963, 0.6572], ["O", 0.0519, 0.1715, 0.7849]]}, "run_times": ["r²SCAN and HSE06 on the channel's crystal in our DFT code (4 atoms): 11 s on 16 vCPUs (Intel Xeon).", "melt, quench and vibrations of the glass with PET-MAD, 6 runs (99 atoms): 1,020 to 1,263 s each on 4 vCPUs (Intel Xeon).", "r²SCAN relaxation of the glass in our DFT code, 6 runs (99 atoms): 107 to 675 s each on 16 vCPUs (AMD EPYC, Intel Xeon).", "levels of the glass in our DFT code, once with HSE06 and twice with dielectric-dependent PBE0, 6 runs (99 atoms): 338 to 445 s each on 16 vCPUs (AMD EPYC, Intel Xeon).", "melt and quench of the insulator on the channel with PET-MAD, 10 runs (282 atoms): 803 to 6,969 s each on 16 vCPUs (AMD EPYC, Intel Xeon).", "r²SCAN relaxation of the stack in our DFT code, 10 runs (372 atoms): 495 to 2,104 s each on 16 vCPUs (AMD EPYC, Intel Xeon)."]}